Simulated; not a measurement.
{"material": "amorphous Mg₀.₈Al₀.₂O₁.₁ on SiGe₃", "family": "amorphous insulators on silicon, germanium and other cubic channels", "design": {"channel": "SiGe3", "host": "Mg", "guest": "Al", "share": 0.2, "nitrogen": 0}, "what": "one cell of amorphous Mg₀.₈Al₀.₂O₁.₁", "formula": "Al12Mg48O66", "method": "Quenched from the melt with the learned potential PET-MAD, which also gave the vibrations, and relaxed with its cell in r²SCAN (our DFT code). The gap with vibrations is from one snapshot, so its difference from the gap at rest is noisy. A gap is at Γ. It passes over one filled level for every 20 anions, and up to as many empty ones that are spread over fewer than ten atoms. The optical permittivity is from r²SCAN in VASP.", "check_against_measurements": {"summary": "This method failed its check, against internal photoemission from one group on 12 channels and photoemission from seven groups on silicon. Between channels, a change in the insulator's conduction edge over the channel's valence edge was 0.68 eV off (root mean square), where 0.5 was allowed and predicting no change gives 0.70. A change of insulator was 0.69 eV off for electrons, against 0.64, and 0.87 for holes, against 0.92. Without silica, both were about twice as far off as predicting no change. Against internal photoemission, the conduction edges of insulators other than silica lay 0.5 eV too low on silicon, on average, and 0.5 eV too high on germanium. Barriers for holes were 0.7 eV too high on average, and Al₂O₃'s and HfO₂'s on silicon 0.9 to 2.3 eV too high. Nine of the alloy channels weren't compared, SiGe among them. The channel's gap, which the barrier for electrons subtracts, is unchecked, as are the density, the permittivity and the bonds.", "properties": {}}, "caveats": ["By our own rule, a cell is partly crystallised if its cations' strongest Bragg peak is over half a perfect crystal's. Glassy ones have 0.15 to 0.4 of it, and some lie between.", "The hybrid's gaps of these glasses can miss those of real films by about 2 eV either way. Silica's is 9.9 eV against a measured 8.9 (Afanas'ev and Stesmans, 2000)."], "quench_ps": 14.4, "partly_crystallised": false, "density_g_cm3": 2.804, "optical_permittivity_zz": 2.779, "gap_ev": {"r2scan": 3.385, "hse06": 4.378, "dielectric_dependent_pbe0": 6.142, "dielectric_dependent_pbe0_with_vibrations": 5.611}, "cations": {"Al": {"anions_around": 4.083, "median_bond_angstrom": 1.765}, "Mg": {"anions_around": 4.354, "median_bond_angstrom": 2.002}}, "largest_force_left_ev_angstrom": 0.046, "structure_from_learned_potential": {"lattice_angstrom": [[11.419, 0.0, 0.0], [0.0, 11.419, 0.0], [0.0, 0.0, 11.419]], "sites_fractional": [["Mg", 0.9354, 0.6294, 0.1031], ["O", 0.8349, 0.1676, 0.2375], ["O", 0.5772, 0.2172, 0.5068], ["O", 0.013, 0.23, 0.968], ["O", 0.5014, 0.2253, 0.7446], ["Mg", 0.2864, 0.94, 0.0295], ["Mg", 0.2743, 0.4761, 0.6742], ["Mg", 0.6134, 0.3095, 0.646], ["O", 0.5867, 0.4711, 0.9215], ["Al", 0.0136, 0.0302, 0.707], ["Mg", 0.6091, 0.2892, 0.8794], ["O", 0.7067, 0.018, 0.3641], ["O", 0.5622, 0.7391, 0.5697], ["Mg", 0.2083, 0.6473, 0.0155], ["O", 0.1257, 0.0339, 0.3629], ["Al", 0.9383, 0.2484, 0.5757], ["Mg", 0.0383, 0.5577, 0.8011], ["O", 0.8704, 0.144, 0.4853], ["Mg", 0.9777, 0.148, 0.3399], ["Al", 0.1678, 0.2986, 0.3742], ["Al", 0.2839, 0.4257, 0.9378], ["Al", 0.3516, 0.2497, 0.7582], ["O", 0.9568, 0.8046, 0.0065], ["Mg", 0.6006, 0.4562, 0.3187], ["Mg", 0.0464, 0.4642, 0.5107], ["O", 0.235, 0.7955, 0.9305], ["O", 0.0697, 0.2791, 0.4956], ["Mg", 0.8148, 0.3294, 0.177], ["Mg", 0.4062, 0.3318, 0.232], ["O", 0.0394, 0.8224, 0.2974], ["Al", 0.5111, 0.54, 0.806], ["O", 0.8153, 0.0723, 0.8642], ["Mg", 0.6695, 0.744, 0.4049], ["O", 0.3656, 0.4881, 0.8217], ["O", 0.5434, 0.8124, 0.3114], ["O", 0.2511, 0.901, 0.1985], ["O", 0.5646, 0.7752, 0.0807], ["Mg", 0.5104, 0.4808, 0.0796], ["Mg", 0.0865, 0.1641, 0.1082], ["Mg", 0.5458, 0.9848, 0.3065], ["Mg", 0.7976, 0.9739, 0.5076], ["O", 0.4384, 0.4155, 0.378], ["Mg", 0.4601, 0.0585, 0.8406], ["Mg", 0.8604, 0.2377, 0.87], ["Mg", 0.5907, 0.838, 0.7179], ["O", 0.2194, 0.0954, 0.0219], ["O", 0.9115, 0.4529, 0.8584], ["O", 0.9943, 0.1861, 0.7057], ["O", 0.1498, 0.5046, 0.9332], ["O", 0.8217, 0.7994, 0.4644], ["O", 0.1308, 0.014, 0.6079], ["O", 0.7429, 0.2966, 0.0115], ["Mg", 0.0569, 0.4936, 0.2526], ["Mg", 0.8381, 0.7371, 0.8899], ["O", 0.49, 0.6952, 0.7997], ["O", 0.1135, 0.5294, 0.6526], ["O", 0.4279, 0.9965, 0.4295], ["O", 0.2778, 0.8218, 0.5627], ["Mg", 0.6989, 0.6853, 0.1355], ["O", 0.9357, 0.4514, 0.1309], ["Mg", 0.2266, 0.7296, 0.2241], ["O", 0.3255, 0.595, 0.5706], ["Mg", 0.5983, 0.213, 0.0969], ["Mg", 0.6084, 0.9331, 0.0384], ["Mg", 0.349, 0.2034, 0.0409], ["O", 0.3601, 0.6746, 0.0944], ["Mg", 0.1463, 0.1473, 0.877], ["Mg", 0.5321, 0.0516, 0.5695], ["O", 0.0117, 0.0101, 0.1444], ["Al", 0.4747, 0.7109, 0.2032], ["O", 0.6719, 0.5711, 0.444], ["O", 0.0364, 0.7525, 0.515], ["O", 0.7787, 0.6204, 0.6644], ["O", 0.0536, 0.9939, 0.8505], ["O", 0.4476, 0.9387, 0.9602], ["O", 0.8421, 0.7133, 0.239], ["O", 0.751, 0.3645, 0.3366], ["Mg", 0.8175, 0.4827, 0.4322], ["O", 0.7858, 0.945, 0.1034], ["Mg", 0.289, 0.9602, 0.6675], ["Mg", 0.433, 0.7663, 0.9552], ["Mg", 0.8191, 0.457, 0.7135], ["Mg", 0.9178, 0.9952, 0.9841], ["O", 0.7897, 0.6243, 0.0071], ["O", 0.5718, 0.4889, 0.6695], ["O", 0.1788, 0.453, 0.3759], ["Al", 0.6428, 0.6043, 0.5914], ["Mg", 0.7633, 0.4652, 0.9607], ["O", 0.1077, 0.628, 0.1544], ["Al", 0.7754, 0.9753, 0.7559], ["O", 0.283, 0.1119, 0.748], ["O", 0.3671, 0.1731, 0.2077], ["Al", 0.939, 0.7252, 0.3806], ["O", 0.4562, 0.9475, 0.6992], ["O", 0.898, 0.9397, 0.6609], ["O", 0.8869, 0.3949, 0.5687], ["Al", 0.1119, 0.9458, 0.2392], ["Mg", 0.1911, 0.1823, 0.5868], ["O", 0.5661, 0.3527, 0.179], ["Mg", 0.4078, 0.8215, 0.4292], ["O", 0.2647, 0.286, 0.8818], ["O", 0.2789, 0.2115, 0.432], ["Mg", 0.3051, 0.077, 0.3305], ["O", 0.3541, 0.6904, 0.3265], ["Mg", 0.0752, 0.8267, 0.8832], ["Mg", 0.4185, 0.2902, 0.4891], ["Mg", 0.914, 0.8523, 0.1648], ["Mg", 0.1201, 0.9004, 0.4821], ["Mg", 0.7238, 0.2042, 0.3996], ["Mg", 0.0147, 0.3986, 0.9874], ["O", 0.737, 0.3129, 0.7609], ["Mg", 0.9001, 0.7535, 0.6296], ["O", 0.7231, 0.8493, 0.8273], ["O", 0.9617, 0.5647, 0.3898], ["Mg", 0.3329, 0.5416, 0.4082], ["Al", 0.7494, 0.044, 0.2143], ["O", 0.6039, 0.0593, 0.1637], ["O", 0.678, 0.9889, 0.6363], ["O", 0.3067, 0.3184, 0.6295], ["Mg", 0.1721, 0.6794, 0.5819], ["O", 0.3512, 0.4002, 0.0726], ["O", 0.0842, 0.2596, 0.2526], ["O", 0.5715, 0.5868, 0.2055], ["O", 0.5005, 0.1849, 0.9629], ["O", 0.9829, 0.7184, 0.7835], ["Mg", 0.4049, 0.7228, 0.6479]]}, "structure_after_r2scan": {"lattice_angstrom": [[11.331, -0.145, 0.088], [-0.145, 11.5, 0.121], [0.088, 0.121, 11.577]], "sites_fractional": [["Mg", 0.9221, 0.6303, 0.1079], ["O", 0.7986, 0.1841, 0.2414], ["O", 0.5778, 0.2253, 0.5151], ["O", 0.0038, 0.2255, 0.9676], ["O", 0.5, 0.2356, 0.7617], ["Mg", 0.2779, 0.9441, 0.0263], ["Mg", 0.2706, 0.4593, 0.6716], ["Mg", 0.6072, 0.3203, 0.6572], ["O", 0.5823, 0.4696, 0.9188], ["Al", 0.0251, 0.0317, 0.7018], ["Mg", 0.608, 0.2873, 0.8968], ["O", 0.7485, 0.9645, 0.3348], ["O", 0.5523, 0.7383, 0.5785], ["Mg", 0.2028, 0.6516, 0.0165], ["O", 0.167, 0.0077, 0.3816], ["Al", 0.9405, 0.2458, 0.5628], ["Mg", 0.0436, 0.5574, 0.8048], ["O", 0.8662, 0.1487, 0.4713], ["Mg", 0.9499, 0.1488, 0.3161], ["Al", 0.1649, 0.2961, 0.3638], ["Al", 0.2803, 0.4301, 0.935], ["Al", 0.3475, 0.2394, 0.7677], ["O", 0.9446, 0.8232, 0.0021], ["Mg", 0.5992, 0.4693, 0.3187], ["Mg", 0.0511, 0.4618, 0.5065], ["O", 0.233, 0.7997, 0.9241], ["O", 0.0742, 0.2846, 0.4889], ["Mg", 0.7798, 0.3424, 0.17], ["Mg", 0.3985, 0.3458, 0.2348], ["O", 0.0358, 0.8119, 0.291], ["Al", 0.5105, 0.5403, 0.8065], ["O", 0.8072, 0.078, 0.8336], ["Mg", 0.7132, 0.7414, 0.3584], ["O", 0.3595, 0.4934, 0.8151], ["O", 0.552, 0.7902, 0.3165], ["O", 0.2365, 0.8988, 0.1839], ["O", 0.5582, 0.7803, 0.0824], ["Mg", 0.5148, 0.4707, 0.0748], ["Mg", 0.0699, 0.1581, 0.1101], ["Mg", 0.5731, 0.9539, 0.3262], ["Mg", 0.8157, 0.9631, 0.4904], ["O", 0.4382, 0.4223, 0.3783], ["Mg", 0.4657, 0.0655, 0.8522], ["Mg", 0.8516, 0.2418, 0.8704], ["Mg", 0.5889, 0.8383, 0.7153], ["O", 0.2057, 0.0969, 0.033], ["O", 0.9166, 0.4509, 0.852], ["O", 0.007, 0.1831, 0.6845], ["O", 0.1472, 0.5064, 0.9382], ["O", 0.8408, 0.7867, 0.4672], ["O", 0.1592, 0.0162, 0.6249], ["O", 0.7507, 0.3078, 0.0018], ["Mg", 0.0511, 0.4984, 0.2484], ["Mg", 0.8413, 0.7389, 0.885], ["O", 0.4911, 0.6949, 0.8099], ["O", 0.1101, 0.5206, 0.6543], ["O", 0.4477, 0.9866, 0.4346], ["O", 0.2925, 0.8124, 0.5993], ["Mg", 0.6859, 0.6804, 0.1128], ["O", 0.9275, 0.4532, 0.1347], ["Mg", 0.2181, 0.7331, 0.2234], ["O", 0.3218, 0.5826, 0.5671], ["Mg", 0.5411, 0.1921, 0.1385], ["Mg", 0.5917, 0.942, 0.0526], ["Mg", 0.3346, 0.2103, 0.0397], ["O", 0.3496, 0.6813, 0.0998], ["Mg", 0.1416, 0.1454, 0.8853], ["Mg", 0.5389, 0.0538, 0.5727], ["O", 0.9947, 0.0238, 0.2001], ["Al", 0.4682, 0.7087, 0.2052], ["O", 0.6721, 0.5836, 0.437], ["O", 0.0593, 0.7586, 0.5248], ["O", 0.786, 0.6127, 0.6496], ["O", 0.0459, 0.9971, 0.8477], ["O", 0.443, 0.9409, 0.9655], ["O", 0.8148, 0.7173, 0.2184], ["O", 0.7487, 0.3855, 0.3374], ["Mg", 0.8181, 0.4957, 0.436], ["O", 0.7791, 0.9691, 0.0817], ["Mg", 0.3035, 0.9517, 0.7054], ["Mg", 0.4285, 0.7697, 0.9601], ["Mg", 0.8317, 0.4553, 0.7041], ["Mg", 0.8931, 0.99, 0.9524], ["O", 0.7878, 0.6206, 0.9945], ["O", 0.5657, 0.5001, 0.667], ["O", 0.1798, 0.4502, 0.3595], ["Al", 0.6447, 0.6132, 0.5828], ["Mg", 0.7618, 0.4668, 0.9368], ["O", 0.0969, 0.633, 0.1493], ["Al", 0.7808, 0.9771, 0.7279], ["O", 0.2956, 0.0968, 0.7934], ["O", 0.3771, 0.1833, 0.2048], ["Al", 0.9693, 0.7286, 0.4034], ["O", 0.4751, 0.9659, 0.7116], ["O", 0.9127, 0.9438, 0.6446], ["O", 0.887, 0.3893, 0.5595], ["Al", 0.1129, 0.9437, 0.2589], ["Mg", 0.1872, 0.1813, 0.5715], ["O", 0.5708, 0.3507, 0.1825], ["Mg", 0.4328, 0.8008, 0.448], ["O", 0.2578, 0.2907, 0.8825], ["O", 0.2829, 0.2176, 0.4207], ["Mg", 0.3268, 0.0761, 0.3342], ["O", 0.3461, 0.6965, 0.3303], ["Mg", 0.0724, 0.8317, 0.8846], ["Mg", 0.4193, 0.2952, 0.4888], ["Mg", 0.9001, 0.8632, 0.1665], ["Mg", 0.1639, 0.8984, 0.5099], ["Mg", 0.7229, 0.2316, 0.4028], ["Mg", 0.0017, 0.3958, 0.9925], ["O", 0.7332, 0.326, 0.7655], ["Mg", 0.9035, 0.755, 0.6343], ["O", 0.7414, 0.8434, 0.7968], ["O", 0.9711, 0.5724, 0.3936], ["Mg", 0.3274, 0.5432, 0.4045], ["Al", 0.7476, 0.0475, 0.2045], ["O", 0.5924, 0.045, 0.1875], ["O", 0.6887, 0.9833, 0.6078], ["O", 0.3053, 0.2993, 0.6338], ["Mg", 0.1783, 0.6727, 0.597], ["O", 0.3495, 0.4007, 0.068], ["O", 0.0789, 0.2519, 0.2499], ["O", 0.5596, 0.5826, 0.1934], ["O", 0.4966, 0.1811, 0.9799], ["O", 0.9895, 0.7175, 0.7852], ["Mg", 0.405, 0.6959, 0.6607]]}, "run_times": ["r²SCAN and HSE06 on the channel's crystal in our DFT code (8 atoms): 227 s on 16 vCPUs (AMD EPYC).", "melt, quench and vibrations of the glass with PET-MAD, 6 runs (126 atoms): 2,616 to 4,400 s each on 4 vCPUs (AMD EPYC).", "r²SCAN relaxation of the glass in our DFT code, 6 runs (126 atoms): 61 to 354 s each on 16 vCPUs (AMD EPYC, Intel Xeon).", "levels of the glass in our DFT code, once with HSE06 and twice with dielectric-dependent PBE0, 6 runs (126 atoms): 252 to 393 s each on 16 vCPUs (AMD EPYC, Intel Xeon).", "melt and quench of the insulator on the channel with PET-MAD, 10 runs (251 atoms): 642 to 1,968 s each on 16 vCPUs (AMD EPYC, Intel Xeon).", "r²SCAN relaxation of the stack in our DFT code, 10 runs (251 atoms): 176 to 563 s each on 16 vCPUs (AMD EPYC, Intel Xeon)."]}